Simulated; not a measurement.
{"material": "amorphous Ta₆₆Y₂₁Al₁₃ oxide", "family": "amorphous high-κ oxides", "design": {"base": "Ta", "second": "Al", "second_percent": 13, "third": "Y", "third_percent": 21, "fourth": null, "fourth_percent": 0, "nitrogen": 0}, "nominal_atomic_percent": {"Al": 4.11, "O": 68.35, "Ta": 20.89, "Y": 6.65}, "method": "One cell of this glass, which learned potentials quenched from the melt and DFT then relaxed. One cell's values scatter about the glass's. Springs kept the hot anions from pairing. So fast a quench leaves more disorder than a real glass has, and the composition may really crystallise or unmix. VASP then calculated the cells in r²SCAN+rVV10 at one k-point, without spin. A cell counts as relaxed if no force is over 0.15 eV/Å. A learned potential proposes how the ions follow a strain or a field, and directions in which it slides are pinned. That can leave one cell's modulus a fifth too high. The moduli are Voigt's averages, an upper bound. Neighbours are counted within 1.32 times the cation's usual distance to its three nearest anions, and their means are over the cations. The mean bond length averages each kind of bond's median. The formation energy is from the elements' crystals and molecules, whose runs had their own cutoff and k-meshes, with no correction. The electrons' responses are plain r²SCAN's. The spectrum is of independent electrons on a finer mesh, with the empty bands raised by HSE06's shift. Tauc's line is fitted where α is 30,000 to 200,000 per cm, and no gap is given where it ends well below the cells' lowest transitions. The index is at 633 nm, from ε∞ in a finite field, with that spectrum's dispersion.", "check_against_measurements": {"summary": "Against measurements on dense films and bulk glasses of oxides and oxynitrides, this method's mean error, and its root-mean-square error in a change, were: density 1% low and 5% (45 cases); Young's modulus 18% low and 21% (29 cases); index 1% high and 3% (34 cases); dielectric constant κ 3% low and 37% (76 cases); Tauc gap 13% low and 23% (31 cases, and 1 with no value). Over amorphous materials of all sorts, they were 1% high and 2% for 50 bond lengths, and 1% high and 13% for 53 coordination numbers. No formation energy or thermal conductivity was compared.", "properties": {"density": {"bar": "met", "least_change_taken_as_resolved": "12%"}, "Young's modulus": {"bar": "missed, with an error in a change of 21% (23% among films), against a bar of 11% and 64% for predicting no change", "least_change_taken_as_resolved": "26%"}, "refractive index": {"bar": "missed, with an error in a change of 4.1% among films, against a bar of 3.5% and 19% for predicting no change", "least_change_taken_as_resolved": "7%"}, "dielectric constant κ": {"bar": "missed, with an error in a change of 37% (45% among films), against a bar of 15% and 90% for predicting no change", "least_change_taken_as_resolved": "57%"}, "Tauc gap": {"bar": "missed, with an error in a change of 23%, against a bar of 9% and 39% for predicting no change", "least_change_taken_as_resolved": "26%"}, "mean bond length": {"bar": "missed, with an error in a change of 2.7% among films, against a bar of 2% and 22% for predicting no change", "least_change_taken_as_resolved": "4%"}, "mean coordination number": {"bar": "missed, with an error in a change of 13% (15% among films), against a bar of 10% and 69% for predicting no change", "least_change_taken_as_resolved": "17%"}}}, "atoms_in_the_cell": {"Al": 4, "O": 69, "Ta": 21, "Y": 7}, "density_g_per_cm3": 7.334, "youngs_modulus_gpa": 94.971, "mean_coordination": 6.062, "mean_bond_length_angstrom": 2.06, "formation_energy_ev_per_atom": -3.242, "static_dielectric_constant": 18.666, "refractive_index": 2.084, "tauc_gap_ev": 4.717, "bulk_modulus_gpa": 90.745, "shear_modulus_gpa": 35.823, "electronic_dielectric_constant": 4.186, "hse06_gap_between_levels_at_gamma_ev": 4.8, "failures": [], "structure_from_the_learned_potential": {"cubic_cell_side_angstrom": 11.068, "positions_angstrom": {"Al": [[10.88, 9.371, 10.102], [8.962, 1.87, 9.399], [8.419, 8.902, 9.323], [6.247, 8.066, 7.405]], "O": [[0.788, 2.603, 1.956], [1.443, 6.796, 7.578], [3.785, 6.382, 6.199], [8.21, 7.362, 10.211], [1.743, 2.25, 10.513], [5.257, 9.237, 6.55], [4.411, 10.205, 2.85], [0.984, 10.428, 10.841], [3.949, 2.437, 0.997], [5.062, 2.149, 9.611], [4.17, 2.003, 3.795], [9.421, 7.976, 5.453], [4.978, 4.629, 4.605], [0.158, 10.91, 6.848], [0.393, 5.018, 9.582], [2.867, 4.914, 9.955], [1.845, 2.002, 5.167], [0.374, 8.736, 2.411], [3.788, 9.428, 0.399], [2.614, 9.119, 7.197], [8.415, 10.827, 6.203], [0.543, 7.781, 10.223], [6.325, 8.544, 4.003], [7.751, 1.314, 8.152], [6.261, 0.251, 4.572], [5.423, 0.856, 7.265], [6.03, 1.053, 1.631], [8.441, 9.131, 2.56], [10.476, 9.969, 4.677], [3.245, 8.596, 4.471], [10.071, 9.311, 8.477], [8.639, 2.742, 2.727], [6.704, 3.707, 6.593], [5.562, 7.3, 0.353], [10.267, 0.621, 2.118], [1.462, 5.852, 1.971], [6.623, 4.991, 10.266], [9.109, 4.991, 0.799], [4.881, 6.945, 2.735], [3.305, 7.288, 9.945], [6.48, 9.503, 0.919], [6.598, 4.197, 2.251], [8.986, 3.635, 9.452], [10.154, 4.598, 6.403], [7.501, 1.445, 10.539], [10.374, 1.856, 5.049], [5.537, 7.634, 8.975], [4.539, 10.436, 9.127], [10.153, 1.326, 10.627], [10.444, 4.231, 3.345], [9.277, 9.69, 10.77], [1.007, 7.187, 4.792], [4.52, 4.961, 0.737], [10.16, 2.126, 7.892], [3.322, 4.213, 2.873], [9.236, 5.784, 8.419], [9.906, 6.559, 3.266], [1.676, 4.61, 4.703], [7.963, 5.088, 4.479], [7.959, 8.458, 7.587], [3.68, 10.989, 5.495], [4.793, 4.931, 8.426], [2.4, 1.005, 7.691], [7.577, 6.549, 2.188], [6.895, 9.982, 9.556], [1.18, 3.32, 7.596], [3.806, 3.473, 6.504], [2.34, 0.397, 1.815], [6.415, 6.481, 6.619]], "Ta": [[8.422, 5.525, 10.202], [4.99, 5.111, 2.721], [0.627, 5.74, 3.572], [4.708, 5.962, 10.096], [5.323, 4.91, 6.555], [1.575, 6.521, 9.372], [8.559, 4.868, 2.782], [10.373, 2.206, 3.183], [4.229, 1.025, 2.214], [3.655, 10.696, 7.319], [3.095, 3.326, 4.743], [9.691, 9.638, 6.507], [6.164, 0.716, 9.041], [5.255, 8.997, 10.491], [2.518, 7.646, 5.93], [0.566, 1.616, 6.621], [0.723, 1.082, 0.492], [5.107, 9.912, 4.66], [10.464, 4.124, 8.145], [6.542, 8.027, 2.204], [9.98, 8.586, 3.515]], "Y": [[8.613, 6.162, 6.314], [3.103, 3.002, 8.672], [8.269, 11.005, 1.062], [2.296, 3.981, 0.889], [2.472, 9.283, 2.136], [7.184, 1.569, 6.027], [6.068, 2.945, 0.401]]}}, "structure_relaxed_by_dft": {"cubic_cell_side_angstrom": 10.846, "positions_angstrom": {"Al": [[10.671, 9.28, 9.823], [8.88, 1.802, 9.319], [8.237, 8.834, 9.192], [6.084, 7.893, 7.192]], "O": [[1.064, 2.452, 1.947], [1.259, 6.641, 7.688], [3.62, 6.25, 6.161], [8.017, 7.296, 9.992], [1.691, 2.25, 10.187], [5.082, 9.11, 6.499], [4.823, 9.829, 3.054], [1.102, 10.367, 10.173], [3.811, 2.116, 0.79], [5.043, 2.164, 9.147], [3.805, 1.698, 3.479], [8.916, 7.794, 5.431], [5.056, 4.706, 4.391], [10.713, 10.798, 6.714], [0.265, 4.973, 9.742], [2.786, 4.904, 9.733], [1.386, 2.162, 4.695], [0.399, 7.842, 2.672], [3.967, 9.684, 0.627], [2.316, 8.943, 6.988], [7.78, 10.495, 5.801], [0.436, 7.741, 10.361], [6.491, 8.641, 4.34], [7.874, 1.255, 7.869], [6.421, 1.033, 4.226], [5.515, 0.748, 6.795], [5.954, 0.948, 1.516], [8.291, 8.903, 2.538], [10.198, 9.672, 4.65], [2.591, 8.157, 4.304], [9.854, 9.052, 8.265], [8.741, 2.529, 2.436], [6.636, 3.77, 6.675], [5.455, 7.199, 0.317], [10.329, 0.439, 2.234], [1.599, 5.808, 1.785], [6.494, 4.957, 9.948], [8.85, 5.11, 0.865], [4.481, 7.125, 2.634], [3.178, 7.31, 10.036], [6.493, 9.286, 0.958], [6.535, 4.003, 2.072], [8.841, 3.579, 9.342], [9.731, 3.973, 6.352], [7.355, 1.423, 10.238], [9.856, 1.723, 5.028], [5.328, 7.49, 8.737], [4.386, 10.318, 8.838], [9.915, 1.351, 10.725], [10.402, 4.119, 3.137], [9.111, 9.68, 10.534], [0.473, 6.767, 5.086], [4.499, 4.857, 0.67], [10.281, 2.049, 8.124], [3.528, 4.062, 2.695], [9.12, 5.714, 8.131], [9.359, 6.202, 3.472], [1.851, 4.759, 4.377], [7.87, 4.152, 4.448], [7.68, 8.519, 7.494], [3.754, 10.722, 5.231], [4.601, 4.84, 8.197], [2.279, 1.047, 7.247], [6.868, 6.35, 2.702], [6.697, 9.84, 9.394], [1.221, 3.484, 7.355], [3.779, 3.303, 6.133], [2.17, 10.837, 1.813], [6.345, 6.386, 6.35]], "Ta": [[8.283, 5.485, 9.95], [5.099, 5.266, 2.563], [0.588, 5.761, 3.362], [4.603, 5.907, 9.841], [5.168, 4.842, 6.347], [1.455, 6.47, 9.488], [8.371, 4.542, 2.7], [10.46, 2.048, 3.199], [4.109, 0.63, 1.922], [3.523, 10.358, 7.054], [3.023, 3.189, 4.382], [9.193, 9.478, 6.395], [6.142, 0.747, 8.591], [5.197, 8.895, 10.317], [2.161, 7.331, 5.894], [0.485, 1.655, 6.499], [0.858, 0.984, 0.467], [5.658, 10.347, 4.9], [10.342, 4.078, 8.119], [6.201, 8.207, 2.539], [9.648, 8.233, 3.624]], "Y": [[8.451, 5.69, 5.956], [3.058, 2.976, 8.394], [8.181, 0.145, 1.178], [2.325, 3.891, 0.843], [2.526, 8.551, 2.194], [7.678, 2.08, 5.68], [5.874, 2.81, 0.319]]}}, "run_times": ["melt and quench on the learned potential PET-MAD-S 1.6 (with VASP's single points, to correct its pressure), 6 runs (101 to 102 atoms): 7,457 to 8,630 s each on 4 vCPUs (AMD EPYC).", "r²SCAN+rVV10 relaxation in VASP, 6 runs (101 to 102 atoms): 403 to 1,710 s each on 16 vCPUs (AMD EPYC, Intel Xeon).", "r²SCAN response to a field in VASP, 4 runs (101 atoms): 963 to 2,849 s each on 16 vCPUs (AMD EPYC, Intel Xeon).", "r²SCAN+rVV10 force constants in VASP, 4 runs (101 atoms): 420 to 1,000 s each on 16 vCPUs (AMD EPYC, Intel Xeon).", "r²SCAN+rVV10 elastic constants in VASP, 6 runs (101 to 102 atoms): 930 to 1,485 s each on 16 vCPUs (AMD EPYC).", "HSE06 levels in VASP, 4 runs (101 atoms): 252 to 333 s each on 16 vCPUs (AMD EPYC).", "r²SCAN optical spectrum in VASP, 4 runs (101 atoms): 557 to 1,455 s each on 16 vCPUs (AMD EPYC)."]}